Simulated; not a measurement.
{"formula": "Mg6HgPb2", "space_group": "P-62m", "property": "plasma frequency and Fermi velocity", "method": {"name": "r²SCAN", "program": "The DFT code and BoltzTraP2 26.3.1", "known_error": "In our tests on 28 metals, its plasma frequencies missed the measured ones by 13% in the median and were mostly too high, most of all in the magnets Fe and FeSn, at 1.7 and 2.6 times the measured."}, "notes": ["BoltzTraP2 interpolated the bands from 247 irreducible k-points. The sums over the Fermi surface are at 300 K, without spin–orbit coupling. The plasma frequency is Drude's, unscreened. All electrons are taken to have one mean free path λ, which isn't calculated. Correlations that make electrons heavier are left out."], "structure": {"cell": {"a": 7.91, "c": 3.871}, "sites": [["Mg", "3f", 0.3722, 0, 0], ["Mg", "3g", 0.7436, 0, 0.5], ["Hg", "1a", 0, 0, 0], ["Pb", "2d", "1/3", "2/3", 0.5]], "relaxed_in": "r²SCAN", "starting_structure": "a calculated one from the Open Quantum Materials Database"}, "values": {"plasma_frequency_eV": 4.56, "rms_fermi_velocity_1e5_m_per_s": 9.67, "resistivity_times_mean_free_path_1e-16_ohm_m2": 25.2, "lowest_plasma_frequency_eV": 2.39, "highest_plasma_frequency_eV": 7.14, "resistivity_times_mean_free_path_along_best_axis_1e-16_ohm_m2": 11.4, "resistivity_times_mean_free_path_along_worst_axis_1e-16_ohm_m2": 63.3}, "ground_state": {"method": "r²SCAN", "program": "dft", "energy_above_hull_meV_per_atom": 31, "magnetic_order": "none"}, "notes_on_the_results": {"notes": ["The plasma frequency is 2.39 eV in the ab plane and 7.14 along c, with a root mean square of 4.56. On their own k-mesh, these sums have 0.20 states per eV and atom at the Fermi level.", "The resistivity times λ is 63.3 × 10⁻¹⁶ Ω m² in the ab plane and 11.4 along c, with a harmonic mean of 25.2."]}, "run_times": {"this_property": ["r²SCAN single point with band energies (9 atoms, 250 k-points, bands at 49 k-points): 11 s on 4 vCPUs (AMD EPYC).", "r²SCAN single point with band energies, 4 runs (9 atoms, 250 k-points): from 11 s to 18 s (both of those: bands at 320 k-points) on 16 vCPUs, summing to 53 s.", "BoltzTraP2, band interpolation and Boltzmann transport, 3 runs (9 atoms, 7 bands): from 11 s (108 irreducible k-points) to 16 s (49 irreducible k-points) on 4 vCPUs (AMD EPYC), summing to 38 s.", "Together these used 17 vCPU-minutes."]}}